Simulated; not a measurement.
{"formula": "Y3NiZn", "space_group": "Fmmm", "property": "Bader charges", "method": {"name": "r²SCAN, with Bader's analysis of the density", "program": "our DFT code", "known_error": "In our tests on over 100 crystals, our DFT code's and VASP's mean charges of an element differed by 0.01 e in the median, and by about 0.3 e at most, in perchlorates, where our DFT code's match a calculation with all the electrons."}, "notes": ["Sites are numbered by element in the order of the structure's list, and are given only where an element's atoms differ by 0.05 e or more.", "A Bader charge is not an oxidation state: in a salt it's usually smaller, and in an alloy it also counts how the atoms share the space.", "Our own script averages the atoms' charges, and gives any maximum of the density on a bond between two like atoms of a non-metal or metalloid to those atoms.", "Electrons between the atoms, as in an electride, count as an atom's unless the density has a maximum there."], "caution": "The crystal's structure or ground state is in some doubt; see the notes after the results.", "structure": {"cell": {"a": 6.356, "b": 9.136, "c": 15.987}, "sites": [["Y", "8i", 0, 0, 0.2006], ["Y", "16m", 0, 0.1878, 0.3971], ["Ni", "8f", 0.25, 0.25, 0.25], ["Zn", "8g", 0.19, 0, 0]], "relaxed_in": "r²SCAN", "starting_structure": "a calculated one from the Alexandria database"}, "values": {"mean_charges_e": {"Y": 1.27, "Ni": -2.18, "Zn": -1.62}, "charges_of_unlike_sites_e": {"Y1": 1.35, "Y2": 1.23}, "mean_basin_volumes_Å3": {"Y": 19.2, "Ni": 28.2, "Zn": 30.3}}, "ground_state": {"method": "r²SCAN", "program": "our DFT code", "energy_above_hull_meV_per_atom": 67, "magnetic_order": "none"}, "notes_on_the_results": {"notes": ["The remaining notes are on the crystal's structure and ground state.", "The crystal's relaxation moved far from the starting structure.", "The crystal's relaxation began in space group C2/m with 10 atoms in the primitive cell, and ended within 0.03 Å of the higher symmetry of space group Fmmm."]}, "run_times": {"this_property": ["Our DFT code, r²SCAN single point with Bader charges (10 atoms, 384 k-points): 13 s on 16 vCPUs (AMD EPYC)."]}}